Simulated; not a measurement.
{"formula": "BaSrGa2Ge2", "space_group": "P6_3/mmc", "property": "electric field gradients and quadrupole couplings", "method": {"name": "r²SCAN", "program": "our DFT code", "known_error": "In our tests on 74 crystals, 83 quadrupole couplings of various elements lay typically 10% from the measured ones, and within 25% four times in five, though small ones can be far off."}, "notes": ["The gradients are for atoms at rest. Vzz is the tensor's principal value of largest size. A coupling is the size of eQVzz/h, for the isotope's tabulated quadrupole moment Q (Stone, IAEA, INDC(NDS)-0833, 2021)."], "caution": "Some of these results are doubtful; see the notes after them.", "values": {"sites": {"Ba": {"Vzz_1e21_V_per_m2": -1.15, "asymmetry": 0.0, "isotope": "137Ba", "quadrupole_coupling_size_MHz": 6.56, "highest_NQR_line_MHz": 3.28}, "Sr": {"Vzz_1e21_V_per_m2": 2.65, "asymmetry": 0.0, "isotope": "87Sr", "quadrupole_coupling_size_MHz": 19.6, "highest_NQR_line_MHz": 3.26}, "Ga": {"Vzz_1e21_V_per_m2": 1.32, "asymmetry": 0.0, "Vzz_axis": "along c", "isotope": "69Ga", "quadrupole_coupling_size_MHz": 5.44, "highest_NQR_line_MHz": 2.72}, "Ge": {"Vzz_1e21_V_per_m2": -3.68, "asymmetry": 0.0, "isotope": "73Ge", "quadrupole_coupling_size_MHz": 17.4, "highest_NQR_line_MHz": 2.91}}}, "structure": {"cell": {"a": 4.294, "c": 19.78}, "sites": [["Ba", "2a", 0, 0, 0], ["Sr", "2b", 0, 0, 0.25], ["Ga", "4f", "1/3", "2/3", 0.1455], ["Ge", "4f", "1/3", "2/3", 0.6191]], "relaxed_in": "r²SCAN", "starting_structure": "a calculated one from the Open Quantum Materials Database"}, "ground_state": {"method": "r²SCAN", "program": "our DFT code", "energy_above_hull_meV_per_atom": 3, "magnetic_order": "none"}, "repeats": [{"of": "a calculation of field gradients", "report": ["Electric field gradients at Ga, by VASP in r²SCAN, for the crystal at rest. Vzz is the tensor's principal value of largest size, in 10²¹ V/m², and η its asymmetry. C_Q is the size of eQVzz/h, for ⁶⁹Ga, which has spin 3/2 and Q = +171 mb. Every atom is held where it was in our DFT code's calculation of the field gradients.", "Ga: Vzz = +1.38 along c and η = 0, so ⁶⁹Ga has C_Q = 5.72 MHz and its NQR line at 2.86 MHz.", "Vzz at other sites: Ba −1.28, Sr +2.69, Ge −3.66.", "In our tests in r²SCAN, gradients of over 10²¹ V/m² differed between the two codes by 2.5% in the median, and by 14% or more at one site in ten.", "The number of sites follows from the structure, which the repeat holds, so it isn't checked."]}], "notes_on_the_results": {"notes": ["By Löwdin's projections, Ga's p orbital along the axis of Vzz holds 0.78 electrons, and the two across it 0.70 each on average. These counts move charge from anions to cations, so they compare only between sites with like neighbours, and to about 0.03 electron. In our tests an imbalance of under 0.2 electron followed the gradient poorly.", "At Ba, Sr and Ge, a coarser mesh of k-points may change the gradient by up to a quarter, or by 0.04 × 10²¹ V/m² where it is small."]}, "run_times": {"this_property": ["Our DFT code, r²SCAN single point with electric field gradients (12 atoms, 900 k-points): 13 s on 16 vCPUs (AMD EPYC).", "Our DFT code, r²SCAN single point with electric field gradients (12 atoms, 432 k-points): 37 s on 4 vCPUs (Intel Xeon).", "Our DFT code, r²SCAN single point (12 atoms, 432 k-points): 56 s on 4 vCPUs (Intel Xeon).", "Together these used 9.7 vCPU-minutes."]}}